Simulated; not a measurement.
{"formula": "Cs3SbS4", "space_group": "Pnma", "property": "Mössbauer parameters", "of": {"nucleus": "121Sb"}, "method": {"name": "r²SCAN+rVV10", "program": "dft", "known_error": "In our tests its isomer shifts missed 16 measured ones by 0.5 mm/s on average, and its quadrupole couplings missed 83 measured ones of various elements, three of them Sb's, by 10% in the median."}, "notes": ["The parameters are for atoms at rest. Velocities are for the γ ray of 37.13 keV. The coupling is eQVzz, for the ground level's tabulated quadrupole moment Q of −543 mb (Stone, IAEA, INDC(NDS)-0833, 2021).", "The isomer shift is against InSb, from the density at the nucleus by a straight line that is fitted to the measured shifts of 16 sites. In our tests that line put InSb itself at +0.47 mm/s, and not at zero. How well it ranks similar crystals hasn't been tested.", "Spin–orbit coupling is left out, which can move the gradients at and beside Sb. In our tests it moved some heavy elements' by next to nothing, and Bi's in Bi₂Se₃ by over half.", "The remaining notes are on the crystal's structure and ground state.", "The gap in r²SCAN+rVV10 is typically 20 to 30% too narrow, by our tests."], "caution": "The crystal's structure or ground state is in some doubt; see the notes after the results.", "values": {"sites": {"Sb": {"isomer_shift_mm_per_s": 3.01, "quadrupole_coupling_mm_per_s": 0.94, "Vzz_1e21_V_per_m2": -2.15, "asymmetry": 0.77, "Vzz_axis": "along b"}}}, "structure": {"cell": {"a": 9.886, "b": 11.59, "c": 9.983}, "sites": [["Cs", "4c", 0.1503, 0.25, 0.0889], ["Cs", "8d", 0.0461, 0.5403, 0.2973], ["Sb", "4c", 0.2253, 0.25, 0.5208], ["S", "4c", 0.0081, 0.25, 0.4247], ["S", "4c", 0.2026, 0.25, 0.7541], ["S", "8d", 0.1606, 0.5823, 0.9572]], "relaxed_in": "r²SCAN+rVV10", "starting_structure": "a measured one from the Crystallography Open Database"}, "ground_state": {"method": "r²SCAN+rVV10", "program": "dft", "energy_above_hull_meV_per_atom": 0, "magnetic_order": "none"}, "notes_on_the_results": {"notes": ["By Löwdin's projections, Sb's valence shell holds 1.30 s and 2.49 p electrons, of which the p orbital along the axis of Vzz holds 0.83 electrons, and the two across it 0.83 each on average. These counts move charge from anions to cations, so they compare only between sites with like neighbours, and to about 0.03 electron. In our tests an imbalance of under 0.2 electron followed the gradient poorly. In a few test crystals an s electron was worth about −19 mm/s of shift, and a p electron +1.", "The remaining notes are on the crystal's structure and ground state.", "Learned potentials relaxed some other structures of this formula and put them higher, and DFT didn't calculate them, so one may still be lower."]}, "run_times": {"this_property": ["r²SCAN+rVV10 single point with electric field gradients (32 atoms, 36 k-points): 21 s on 16 vCPUs (AMD EPYC).", "r²SCAN+rVV10 single point (32 atoms, 36 k-points): 47 s on 16 vCPUs (AMD EPYC).", "Together these used 18 vCPU-minutes."]}}